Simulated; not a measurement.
{"formula": "Cu2CdSnSe4", "space_group": "I-42m", "property": "point defect", "of": {"defect": "Cu on Sn's site"}, "method": {"name": "HSE06 supercell at one k-point, with the atoms held where r²SCAN left them after a search in PBEsol, and corrected for its size", "program": "VASP 6.6.1, with our DFT code for the band gap and the permittivities, our DFT code for the step to the valence-band top, and pydefect 0.10.1 for the correction", "known_error": "This sort of defect wasn't checked systematically, but donors' levels deeper than 0.1 eV were 0.3 eV from measured ones on average, and anion vacancies' 0.5 eV; those tests had no host whose gap r²SCAN closes. Any check of this hybrid's levels against measurement, here or in the notes, used r²SCAN's step from the supercell's highest filled level to the valence-band top. None was repeated with the hybrid's own step, which is used here. That step is calculated in our DFT code, and is taken to be the same in VASP."}, "notes": ["Charges from +1 to −3 were calculated, in a supercell of 48 atoms whose images lie 10.9 Å apart. There, at one mean-value k-point, away from Γ, VASP relaxed 14 defect structures with PBEsol, and then, with r²SCAN, the best at each charge that the defect held. A relaxation stops, often at its first step in the second functional, once it is predicted to gain under 4 meV more in the first or 8 meV in the second, and that gain is counted. One that runs out of steps may have up to 50 meV left. The size correction (after Kumagai and Oba) uses a static permittivity of 17.0 to 19.5 by axis, from our DFT code's perturbation theory with r²SCAN. That functional gives this crystal next to no gap, so the permittivity is a rough one, from a coarse k-mesh that avoids the points of high symmetry.", "Each charge's spin was chosen in PBEsol, at a k-point that splits degenerate levels, so a higher one may be the true one. Only the nearest neighbours are listed, so longer bonds may be left out.", "The values leave out spin–orbit coupling.", "The remaining notes are on the crystal's structure and ground state.", "r²SCAN puts Cu's and Ag's filled d levels too high, so such a compound's gap is typically 0.6 to 1.1 eV too narrow, and can close."], "caution": "Some of these results are doubtful; see the notes after them.", "structure": {"cell": {"a": 5.853, "c": 11.467}, "sites": [["Cu", "4d", 0, 0.5, 0.25], ["Cd", "2a", 0, 0, 0], ["Sn", "2b", 0, 0, 0.5], ["Se", "8i", 0.2441, 0.2441, 0.3595]], "relaxed_in": "r²SCAN", "starting_structure": "a measured one from the Crystallography Open Database"}, "values": {"host_band_gap_eV": 0.61, "stable_charges": [0, -1, -2], "transition_levels": [{"charges": "0/-1", "above_valence_band_eV": null, "below_conduction_band_eV": null}, {"charges": "-1/-2", "above_valence_band_eV": 0.55, "below_conduction_band_eV": 0.06}]}, "ground_state": {"method": "r²SCAN", "program": "our DFT code", "energy_above_hull_meV_per_atom": 7, "magnetic_order": "none"}, "notes_on_the_results": {"notes": ["VASP then ran HSE06 on four of the defect's structures and on the perfect cell, with the atoms held. Those are the states that were stable in r²SCAN or might become so, and the hybrid hasn't tested any other charge. The valence-band top is the perfect cell's highest level, moved by HSE06's own step from its k-point to the true top, and the gap of 0.6 eV is HSE06's by our DFT code. The step from the perfect cell's highest filled level to the valence-band top is 0.17 eV, by two HSE06 runs in our DFT code on r²SCAN's structures: the perfect supercell at its one k-point, and the crystal's own cell on a k-mesh. Having only one k-point shifts that level, usually downwards through the exact exchange, and counting the step from it cancels that error.", "A carrier is widely spread in the hybrid. In so small a cell its exchange with itself and the size correction then make its level too deep, so that isn't settled. In our tests such acceptors came out 0.15 to 0.35 eV deeper than measured.", "As the Fermi level rises through the gap, the defect's charge goes from 0 to −1, then −2. (0/−1) isn't settled, and came out 0.19 eV above the valence-band top and 0.41 eV below the conduction-band bottom. (−1/−2) lies 0.55 eV above the valence-band top and 0.06 eV below the conduction-band bottom. No positive state was found to be stable in the gap (though the crossing (+1/0) lies only 0.10 eV inside the valence band).", "Counting from the valence-band top, the study from r²SCAN's energies, in the same gap, has (0/−1) not settled.", "At a charge of −2, with one unpaired electron and 34% of the atoms' spin on one Cu, it has 4 Se at 2.41 Å, where Sn had 4 Se at 2.58 Å. At a charge of −1, with two unpaired electrons and 44% of the atoms' spin on one Cu and three Se, it has 4 Se at 2.41 Å, where Sn had 4 Se at 2.58 Å. At a charge of 0, with one unpaired electron and 44% of the atoms' spin on one Cu and two Se, it has 4 Se at 2.41 Å, where Sn had 4 Se at 2.58 Å.", "At a charge of 0 a carrier has a wide orbital, which in so small a cell gains up to 0.11 eV too much by exchange with itself, so it may be bound that much less.", "Where Cu has a partly filled d or f shell, its levels are less sure, since its structures and spins are r²SCAN's, and a hybrid too can misplace such a shell. That near the conduction-band bottom, and at so high a charge, (−1/−2) may not lie in the gap at all, given the error of the correction for the cell's size."]}, "run_times": {"this_property": ["Our DFT code, r²SCAN single point (8 atoms, 75 k-points): 9 s on 4 vCPUs (AMD EPYC).", "Our DFT code, HSE06 single point with band energies, 2 runs (8 atoms, 75 k-points): 44 s (bands at 2 k-points) and 60 s (bands at 3 k-points) on 16 vCPUs (AMD EPYC).", "Our DFT code, HSE06 single point (8 atoms, 75 k-points): 31 s on 16 vCPUs (AMD EPYC).", "Our DFT code, r²SCAN single point with band energies (8 atoms, 5×5×5 k-mesh, bands at 4 k-points): 32 s on 4 vCPUs (Intel Xeon).", "Our DFT code, r²SCAN DFPT permittivity and Born charges with their ground state (8 atoms, 75 k-points): 49 min on 4 vCPUs (Intel Xeon).", "Our DFT code, r²SCAN DFPT Γ-point phonons with their ground state (8 atoms, 75 k-points): 12 min on 16 vCPUs (AMD EPYC).", "pydefect, finite-size charge corrections, 18 runs: 2 to 3 s each on 4 vCPUs, summing to 44 s.", "Our DFT code, HSE06 single point of the perfect supercell for the step to the valence-band top (48 atoms, 1 k-point): 50 s on 16 vCPUs (Intel Xeon).", "Our DFT code, HSE06 single point with band edges for the step to the valence-band top (8 atoms, 125 k-points): 50 s on 16 vCPUs (Intel Xeon).", "Its runs, timed or not, include those on the perfect crystal, and the semilocal search for the defect's structures."]}}